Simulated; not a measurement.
{"formula": "SrSn2Cl6·5H2O", "space_group": "C2/c", "property": "lattice thermal conductivity", "of": {"temperature_K": 600}, "method": {"name": "the phonons' Boltzmann equation with three-phonon, four-phonon and isotope scattering, and wave-like tunnelling between branches, on forces from r²SCAN+rVV10", "program": "The DFT code, phono3py 4.13 and FourPhonon 1.3, with our own scripts for the force constants", "known_error": "In our tests near 300 K, some in PBEsol, crystals that were too anharmonic for this method or had imaginary modes came out at 0.3 to 4 times the measured value."}, "notes": ["The crystal is taken as perfectly ordered, and any mixing of its elements on one kind of site, as in a solid solution, would usually lower the conductivity, and greatly if their masses differ widely.", "An element's sites are numbered in the order in which the structure lists them.", "Wavevectors q are in the reciprocal axes of the conventional cell.", "The values leave out spin–orbit coupling.", "The remaining notes are on the crystal's structure and ground state.", "The gap in r²SCAN+rVV10 is typically 20 to 30% too narrow, by our tests."], "caution": "Some of these results are doubtful; see the notes after them.", "values": {"conductivity_W_per_m_K": null}, "structure": {"cell": {"a": 14.737, "b": 11.898, "c": 8.95, "beta": 115.77}, "sites": [["Sr", "4e", 0, 0.0076, 0.25], ["Sn", "8f", 0.1331, 0.3954, 0.9806], ["O", "4e", 0, 0.218, 0.25], ["O", "8f", 0.0757, 0.0911, 0.5627], ["O", "8f", 0.1822, 0.0737, 0.3152], ["H", "8f", 0.0573, 0.2673, 0.2741], ["H", "8f", 0.0567, 0.1702, 0.5439], ["H", "8f", 0.1489, 0.0936, 0.6241], ["H", "8f", 0.1861, 0.117, 0.2259], ["H", "8f", 0.2226, 0.1152, 0.4157], ["Cl", "8f", 0.0576, 0.3668, 0.5935], ["Cl", "8f", 0.1416, 0.1739, 0.9634], ["Cl", "8f", 0.1909, 0.3592, 0.3004]], "relaxed_in": "r²SCAN+rVV10", "starting_structure": "a calculated one from the Materials Project"}, "ground_state": {"method": "r²SCAN+rVV10", "program": "dft", "energy_above_hull_meV_per_atom": 2, "magnetic_order": "none"}, "notes_on_the_results": {"notes": ["The conductivity isn't settled, since at 600 K the calculated widths of its phonons are on average 85.5% of their frequencies, counting none as over 100%, and we trust this perturbation theory only up to 8%. Without four-phonon scattering, whose calculated rates are unsure once they are so high, the mean width would be 12.5%. The fitted force constants give no imaginary phonon.", "Much of the heat would pass by tunnelling between modes, which this method overestimates in a crystal of weakly bound layers, chains or molecules. The solution itself came to 1.49 W/(m K), as a mean over directions. That and the figures below may be far off, and count as no values. In our tests, crystals that were too anharmonic mostly came out at 0.4 to 0.9 times their measured conductivities, but CuI at 4 times. The force constants were fitted to the forces in 70 randomly displaced supercells, with Born charges found by perturbation theory with r²SCAN.", "By direction, the solution came to 1.36 W/(m K) along a, 1.48 along b and 1.38 along c, and its principal values are 1.20, 1.48 and 1.81. The lowest lies 31° from a. The lowest isn't settled, since much of it is tunnelling between modes, which this method overestimates across weakly bound layers or chains. The middle principal value, 1.48, may be too high, since 99% of it is tunnelling between modes, which this method overestimates across weakly bound chains or molecules.", "The heat capacity is 2.20 MJ/(m³ K). In displacements as large as classical thermal motion's, the cubic forces are 30% of the harmonic ones. The strongest bonds set that figure, which says little of a loosely held atom. Over all the modes, most of which carry little heat, the phonons' widths are on average 85.5% of their frequencies, and would be 12.5% without four-phonon scattering. Four-phonon collisions make 81% of the scattering of those that carry the heat.", "Half of the heat is carried by phonons below 26 cm⁻¹, and nine tenths below 106, in a spectrum that reaches 3684 and whose widest gap runs from 1635 to 3546. Half is carried by free paths of over 0.69 nm, in modes that hold 0.41% of the heat capacity. Half is carried by phonons that are faster than 1.5 km/s, and half by those that live longer than 0.37 ps. These medians follow whichever modes still carry the heat, so more scattering can raise them.", "By frequency, in steps of 20 cm⁻¹ from zero, the shares of the heat are 26, 45, 9, 4, 4, 5, 2 and 1%, with 4% above 160. By branch, counted from the lowest at each wavevector, the first 6 carry 35, 23, 12, 1, 2 and 1%, and the other 138 together 26%.", "These are the 8 modes with the largest shares of the heat on this mesh of 90 wavevectors, each with its number of equivalent wavevectors, its frequency, speed and lifetime, and their joint share: branch 1 at q = (0, 0, 1/5), ×2, 14 cm⁻¹, 1.7 km/s, 3.5 ps, 11.2%; branch 1 at q = (1/3, 1/3, 0), ×4, 22 cm⁻¹, 1.6 km/s, 0.80 ps, 4.5%; branch 2 at q = (1/3, 0, −1/5), ×2, 19 cm⁻¹, 1.9 km/s, 0.89 ps, 3.7%; branch 1 at q = (1/3, 1/3, −1/5), ×4, 21 cm⁻¹, 1.4 km/s, 0.78 ps, 3.5%; branch 3 at q = (0, 0, 1/5), ×2, 32 cm⁻¹, 3.2 km/s, 0.30 ps, 3.4%; branch 2 at q = (1/3, 1/3, 0), ×4, 23 cm⁻¹, 1.8 km/s, 0.46 ps, 3.3%; branch 2 at q = (1/3, 1/3, −1/5), ×4, 24 cm⁻¹, 1.5 km/s, 0.66 ps, 3.2%; branch 1 at q = (0, 1/3, 1/5), ×4, 21 cm⁻¹, 1.6 km/s, 0.56 ps, 3.0%. The modes nearest Γ also stand for the longer waves that the mesh misses, so their shares, and those of the lowest frequencies, depend on the mesh. The four-phonon rates are sampled at random, so the lifetime and share of a mode that is scattered mostly that way can be far off.", "It would be 8% higher without four-phonon scattering, the same with one isotope of each element, and the same by relaxation times. Tunnelling between modes gives 99% of it, or 1.5 W/(m K), which is left out of the shares of the heat above. In grains of 100 nm, whose walls scatter every phonon, it is 1.49 W/(m K), or 100% as much. That includes 1.5 W/(m K) of tunnelling, which was calculated again with the walls' scattering added to the modes' widths. Of the heat in those grains, tunnelling aside, half is carried below 26 cm⁻¹ and nine tenths below 107, and the lowest three branches carry 70%. Tunnelling isn't calculated again for the mean values without four-phonon scattering and with one isotope of each element, but is held at 1.5 W/(m K).", "By the fitted force constants, the lowest optical mode at Γ is 40 cm⁻¹, moving the atoms mostly along a, with 74% of its kinetic energy on Sn and 19% on Cl (11% on Cl1); and the lowest mode of the waves that double the cell, at the zone-boundary point q = (1, 0, 0), is 29 cm⁻¹, moving the atoms mostly along b, with 42% of its kinetic energy on Sn, 36% on Cl (18% on Cl1 and 10% on Cl3) and 12% on Sr. Under 40 cm⁻¹ the fit can be off by tens of cm⁻¹, and can hide a weak instability. A mode can be low because its atoms are heavy, so these shares needn't show which atom is held most loosely.", "At 600 K its phonons are strongly damped. Heat then also shifts their frequencies, which is left out, and can change the value by a third or more. The widths and the four-phonon share may be too high, and the conductivity too low, since the crystal has stiff bonds, with phonons up to 3684 cm⁻¹, and where such bonds swing, as in a molecular ion, this method can overstate four-phonon scattering. Hydrogen's zero-point motion is large, and its effect on the force constants is left out. In our test, r²SCAN gave LiH 1.5 times its measured conductivity, and NaH 3 times a pressed pellet's.", "A separate calculation of its harmonic spectrum, by frozen waves, found no imaginary mode at its own wavevectors."]}, "run_times": {"this_property": ["Drawing of randomly displaced supercells: 8 s on 4 vCPUs (Intel Xeon).", "r²SCAN+rVV10 single point, 74 runs: from 8 s (144 atoms, 2 k-points) to 61 s (240 atoms, 4 k-points) on 16 vCPUs, summing to 35 min.", "r²SCAN DFPT permittivity and Born charges with their ground state (48 atoms, 18 k-points, further k-points of its own for the field's response): 50 s on 16 vCPUs (AMD EPYC).", "phono3py and FourPhonon, phonon Boltzmann transport with three-phonon scattering and randomly sampled four-phonon processes, after a fit of force constants to given forces (48 atoms, 90 three-phonon q-points): 30 min on 16 vCPUs (Intel Xeon).", "Together these used 17 vCPU-hours."]}}